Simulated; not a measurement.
{"formula": "Sc8RuAg2", "space_group": "C2/m", "property": "electric field gradients and quadrupole couplings", "method": {"name": "r²SCAN", "program": "dft", "known_error": "In our tests on 74 crystals, 83 quadrupole couplings of various elements lay typically 10% from the measured ones, and within 25% four times in five, though small ones can be far off."}, "notes": ["The gradients are for atoms at rest. Vzz is the tensor's principal value of largest size. A coupling is the size of eQVzz/h, for the isotope's tabulated quadrupole moment Q (Stone, IAEA, INDC(NDS)-0833, 2021). A site's number counts its element's sites in the structure's order."], "caution": "Some of these results are doubtful; see the notes after them.", "values": {"sites": {"Sc1": {"Vzz_1e21_V_per_m2": -2.77, "asymmetry": 0.77, "Vzz_axis": "towards a neighbouring Ru", "isotope": "45Sc", "quadrupole_coupling_size_MHz": 14.7, "highest_NQR_line_MHz": 2.96}, "Sc2": {"Vzz_1e21_V_per_m2": -2.5, "asymmetry": 0.06, "Vzz_axis": "along a (towards a neighbouring Ru)", "isotope": "45Sc", "quadrupole_coupling_size_MHz": 13.3, "highest_NQR_line_MHz": 2.85}, "Sc3": {"Vzz_1e21_V_per_m2": -0.83, "asymmetry": 0.89, "Vzz_axis": "towards a neighbouring Ag", "isotope": "45Sc", "quadrupole_coupling_size_MHz": 4.43, "highest_NQR_line_MHz": 0.87}, "Sc4": {"Vzz_1e21_V_per_m2": 1.72, "asymmetry": 0.19, "Vzz_axis": "at 81° to its shortest bond (to Ag)", "isotope": "45Sc", "quadrupole_coupling_size_MHz": 9.14, "highest_NQR_line_MHz": 1.95}, "Ru": {"Vzz_1e21_V_per_m2": -8.99, "asymmetry": 0.4, "isotope": "101Ru", "quadrupole_coupling_size_MHz": 100.0, "highest_NQR_line_MHz": 29.1}, "Ag": {"Vzz_1e21_V_per_m2": -8.23, "asymmetry": 0.28}}}, "structure": {"cell": {"a": 15.951, "b": 4.894, "c": 6.43, "beta": 109.82}, "sites": [["Sc", "4i", 0.0951, 0, 0.4299], ["Sc", "4i", 0.1605, 0, 0.9597], ["Sc", "4i", 0.307, 0, 0.7136], ["Sc", "4i", 0.4741, 0, 0.2062], ["Ru", "2a", 0, 0, 0], ["Ag", "4i", 0.3183, 0, 0.3023]], "relaxed_in": "r²SCAN", "starting_structure": "a calculated one from the Alexandria database"}, "ground_state": {"method": "r²SCAN", "program": "dft", "energy_above_hull_meV_per_atom": 23, "magnetic_order": "none"}, "notes_on_the_results": {"notes": ["At Ru and Ag, a coarser mesh of k-points may change the gradient by up to a quarter, or by 0.04 × 10²¹ V/m² where it is small.", "Where the asymmetry is near 1, Vzz's sign and axis say little."]}, "run_times": {"this_property": ["r²SCAN single point with electric field gradients, 2 runs (11 atoms): 16 s (384 k-points) and 29 s (960 k-points) on 16 vCPUs (AMD EPYC)."]}}